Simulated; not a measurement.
{"formula": "K2PbP4O12", "space_group": "I-4", "property": "large polarons", "method": {"name": "r²SCAN, by Fröhlich's model and Feynman's solution of it, from the band masses, the Born charges and the vibrations at Γ", "program": "dft", "known_error": "In our tests on six simple semiconductors and halides, the electrons' coupling lay within 20% of the value that follows from measurements in five (listed by Devreese, arXiv:cond-mat/0004497) and was half of it in CuCl (whose measured phonon we took from memory), and holes, edges of d or f bands and compounds of Pb, Bi or Po weren't tested."}, "notes": ["Spin–orbit coupling is left out. Where an edge is made of the levels of Pb, other than s levels, it can change that carrier's mass severalfold, and the other values change with the mass.", "Masses are in electron masses, at the polar phonons' energy from each band edge, and α is the Fröhlich coupling. The model leaves out short-range forces, which can trap a carrier whatever its α.", "Here k is in the reciprocal vectors of the cell that is given.", "The remaining notes are on the crystal's structure and ground state.", "The gap in r²SCAN is typically 20 to 30% too narrow, by our tests.", "With spin–orbit coupling a gap in r²SCAN is usually too narrow, so it needn't be nearer the real one than the gap without."], "caution": "Some of these results are doubtful; see the notes after them.", "values": {"electron_frohlich_coupling": null, "electron_polaron_binding_meV": null, "electron_polaron_mass_m_e": null, "hole_frohlich_coupling": 7.42, "hole_polaron_binding_meV": null, "hole_polaron_mass_m_e": null, "mean_longitudinal_polar_phonon_meV": 39}, "structure": {"cell": {"a": 7.423, "c": 10.276}, "sites": [["K", "4e", 0, 0, 0.1729], ["Pb", "2c", 0, 0.5, 0.25], ["P", "8g", 0.1577, 0.2214, 0.5351], ["O", "8g", 0.0557, 0.8019, 0.562], ["O", "8g", 0.1105, 0.6959, 0.0381], ["O", "8g", 0.1919, 0.7578, 0.3348]], "relaxed_in": "r²SCAN", "starting_structure": "a calculated one from the Materials Cloud three-dimensional crystals database, as copied in the data set Massive Atomic Diversity"}, "ground_state": {"method": "r²SCAN", "program": "dft", "energy_above_hull_meV_per_atom": 0, "magnetic_order": "none"}, "notes_on_the_results": {"notes": ["ε∞ is 2.61 and ε₀ is 9.58, and 1/ε∞ − 1/ε₀, as a mean over directions, is 0.278. The longitudinal polar modes that screen most lie between 17 and 158 meV. One mean stands for them only roughly.", "Electrons, at the zone-boundary point k = (0.5, 0.5, 0): the conductivity mass is 1.9, and α uses ⟨√m⟩² = 2.2. Summed over the polar modes, α is 8.36, and with a mean phonon of 39 meV the length √(ħ/2mω) is 6.7 Å. The polaron is bound by 406 meV, and its mass is 240. With the band's anisotropy, the coupling is taken to add to the polaron's mass as α = 10.29 would in a round band. By direction and band, the masses run from about 0.92 to 5.5 or more, so one mass stands for them only roughly. The polaron's binding and mass are unsure, since so strongly coupled a carrier may well trap itself and hop, which a large polaron's model doesn't describe. None of these numbers for the electrons counts as a value, since in r²SCAN another valley at a point near k = (0.5, 0, 0.5), or a flat stretch of the band, lies within 0.05 eV of their edge, and the model leaves that out.", "Holes, at the zone-boundary point k = (0, 0, 1): the conductivity mass is 1.7, and α uses ⟨√m⟩² = 1.7. Summed over the polar modes, α is 7.42, and with a mean phonon of 39 meV the length √(ħ/2mω) is 7.6 Å. The polaron is bound by 340 meV, and its mass is 35. The polaron's binding and mass count as no value, since so strongly coupled a carrier may well trap itself and hop, which a large polaron's model doesn't describe.", "The remaining notes are on the crystal's structure and ground state.", "Learned potentials relaxed some other structures of this formula and put them higher, and DFT didn't calculate them, so one may still be lower."]}, "run_times": {"this_property": ["r²SCAN DFPT Γ-point phonons, permittivity and Born charges with their ground state (19 atoms, 3×3×3 k-mesh, further k-points of its own for the field's response): 52 s on 16 vCPUs (AMD EPYC).", "r²SCAN single point with band energies, 2 runs (19 atoms, 3×3×3 k-mesh): 10 s (bands at 49 k-points) and 16 s (bands at 91 k-points) on 16 vCPUs (AMD EPYC).", "r²SCAN single point with band energies, 3 runs (19 atoms, 3×3×3 k-mesh): from 15 s (bands at 15 k-points) to 19 s (bands at 22 k-points) on 4 vCPUs (AMD EPYC), summing to 52 s.", "Together these used 24 vCPU-minutes."]}}